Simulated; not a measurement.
{"formula": "AgInTe2", "space_group": "I-42d", "property": "point defect", "of": {"defect": "F on Te's site"}, "method": {"name": "r²SCAN+rVV10 supercell at one k-point, searched from several starting structures in PBEsol, corrected for its size, and set against HSE06's band edges", "program": "VASP 6.6.1, with our DFT code for the band edges and the permittivity, and pydefect 0.10.1 for the correction", "known_error": "Twenty donors' levels were 0.15 eV from measured ones on average, but the seven deeper than 0.1 eV were 0.4 off and the worst 1.4; formation energies were 0.5 eV off for Schottky and Frenkel pairs, nearly all in halides, and a like calculation of neutral oxygen vacancies was 0.8 eV off."}, "notes": ["Charges from +1 to −1 were calculated, in a supercell of 48 atoms whose images lie 12.1 Å apart. There, at one mean-value k-point, away from Γ, VASP relaxed ten defect structures with PBEsol, and then, with r²SCAN+rVV10, the best at each charge that the defect held. A relaxation stops, often at its first step in the second functional, once it is predicted to gain under 4 meV more in the first or 8 meV in the second, and that gain is counted. One that runs out of steps may have up to 50 meV left. The size correction (after Kumagai and Oba) uses a static permittivity of 11.9 to 12.6 by axis.", "F₂ is taken as no richer than at 1000 K and 1 bar, and all else is at 0 K.", "Only the nearest neighbours are listed, so longer bonds may be left out.", "The remaining notes are on the crystal's structure and ground state.", "r²SCAN+rVV10 puts Cu's and Ag's filled d levels too high, so such a compound's gap is typically 0.6 to 1.1 eV too narrow, and can close.", "With spin–orbit coupling a gap in r²SCAN+rVV10 is usually too narrow, so it needn't be nearer the real one than the gap without."], "structure": {"cell": {"a": 6.476, "c": 12.758}, "sites": [["Ag", "4a", 0, 0, 0], ["In", "4b", 0, 0, 0.5], ["Te", "8d", 0.2457, 0.25, 0.125]], "relaxed_in": "r²SCAN+rVV10", "starting_structure": "a measured one from the Crystallography Open Database"}, "values": {"host_band_gap_eV": 0.99, "stable_charges": [1, -1], "transition_levels": [{"charges": "+1/-1", "above_valence_band_eV": 0.68, "below_conduction_band_eV": 0.31}], "formation_energy_with_fermi_level_at_valence_band_top_eV": {"+1": 1.04, "0": 1.97, "-1": 2.4}, "formation_energy_with_fermi_level_in_mid_gap_eV": 1.53, "growth_for_these_energies": {"favours_the_defect": "most", "chemical_potentials_from_elements_at_0_K_eV": {"F": -3.62, "Te": -0.42}, "in_equilibrium_with": ["elemental Ag", "solid InF₃ from the Materials Project", "solid InTe (structure by analogy)"]}, "capture_of_a_carrier": {"charge_before": 0, "captures": "electron", "zero_phonon_line_eV": 0.56, "relaxation_energy_eV": 0.74, "mean_phonon_energy_meV": 13, "huang_rhys_factor": 57.3, "classical_barrier_to_nonradiative_capture_eV": 0.01, "emission_peak_if_radiative_eV": null, "emission_width_at_300_K_eV": null}}, "ground_state": {"method": "r²SCAN+rVV10", "program": "our DFT code", "energy_above_hull_meV_per_atom": 0, "magnetic_order": "none"}, "notes_on_the_results": {"notes": ["Aligned by the mean electrostatic potential, HSE06's valence-band top lies 0.27 eV below r²SCAN+rVV10's, and its conduction-band bottom 0.18 eV above r²SCAN+rVV10's, whose gap is 0.54 eV with the supercell's settings. These values leave out spin–orbit coupling, which narrows the ground state's gap by 0.19 eV. Unless it is said below, a deep level stays put while those edges move, so its depth changes by that edge's shift.", "The level (+1/−1) takes more than one electron at once (negative U), and there the charge 0 lies 0.25 eV higher.", "At a charge of +1, it has 2 In at 2.19 Å, where Te had 2 Ag at 2.77 Å and 2 In at 2.81 Å, and lies 1.2 Å off the site. At a charge of −1, it has 2 In at 2.09 to 2.30 Å, where Te had 2 Ag at 2.77 Å and 2 In at 2.81 Å, and lies 1.2 Å off the site, and one In atom has moved 1.8 Å towards the defect's site.", "At a charge of 0 the defect can capture an electron from the conduction-band bottom, which frees 0.56 eV. The atoms then move, by 15.8 amu^½ Å in mass-weighted distance, and give 0.74 eV to phonons, which is more than that, so it gives off no light. Of that relaxation, 0.06 eV is the correction for the cell's size, mostly for the ions' polarisation beyond it. The motion and its forces are only those within the cell. By the forces that set off that motion, the phonons' mean energy is 13 meV, and so the Huang–Rhys factor is 57. The two states' parabolas cross 0.01 eV up, which is the classical barrier to capture without light. Any error in HSE06's gap passes into these energies. This capture is at the level (0/−1), 0.43 eV above the valence-band top and 0.56 eV below the conduction-band bottom. That isn't among the levels above, since the state at a charge of 0 misses being stable by 0.25 eV where it comes nearest. In that state, with one unpaired electron and 50% of the atoms' spin on one In and one Te, it has 2 In at 2.10 to 2.29 Å, where Te had 2 Ag at 2.77 Å and 2 In at 2.81 Å, and lies 0.9 Å off the site, and one In atom has moved 0.7 Å towards the defect's site. Stiff modes rule the phonons' mean energy, so the Huang–Rhys factor is a lower bound. In our tests in GaN, this method's emission peaks were 0.15 to 0.9 eV too low."]}, "run_times": {"this_property": ["Our DFT code, r²SCAN single point, 2 runs (8 atoms): 7 s (32 k-points) and 9 s (147 k-points) on 4 vCPUs (Intel Xeon 6975P-C).", "Our DFT code, r²SCAN single point with band energies, 3 runs (8 atoms): from 8 s (5×5×5 k-mesh, bands at 3 k-points) to 17 s (5×5×5 k-mesh, bands at 61 k-points) on 4 vCPUs, summing to 37 s.", "Our DFT code, HSE06 single point, 2 runs (8 atoms, 75 k-points): 43 to 45 s each on 16 vCPUs (AMD EPYC).", "Our DFT code, r²SCAN DFPT Γ-point phonons, permittivity and Born charges with their ground state (8 atoms, 147 k-points, 147-point k-mesh for the density and further k-points of its own for the field's response): 68 s on 16 vCPUs (AMD EPYC).", "pydefect, finite-size charge corrections, 13 runs: 2 to 3 s each on 4 vCPUs (AMD EPYC), summing to 28 s.", "Its runs, timed or not, include those on the perfect crystal, and any on an element, but not those behind its hull of competing phases."]}}